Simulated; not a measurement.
{"formula": "K4OsO4", "space_group": "C2/m", "property": "magnetic ground state among collinear orders", "method": {"name": "r²SCAN", "program": "dft", "known_error": "On insulators without a U in our tests, it told rightly whether a magnet has a net moment or is an antiferromagnet in 124 of 135, missed measured ordered moments by 0.4 μB on average, and gave an order to 9 of 22 that really have none. Its competing phases and elements may have used any of our builds. Put on one zero, their energies agreed within 0.13 meV per atom in nine of ten, but about one magnetic run in fifty ended in another state."}, "notes": ["The moments are spins alone, and a site's is that within a sphere whose radius is about 0.4 of its atom's shortest bond. That holds only a third to three quarters of a 4d or 5d ion's spin.", "The values with spin–orbit coupling rest on a further run, with no atom moved and the spins started along c. All the others leave it out.", "The magnetic orders were compared without spin–orbit coupling, which is strong on Os, and can change which is lowest."], "caution": "Some of these results are doubtful; see the notes after them.", "structure": {"cell": {"a": 9.222, "b": 6.278, "c": 6.153, "beta": 106.29}, "sites": [["K", "4i", 0.1922, 0, 0.5836], ["K", "4i", 0.3774, 0, 0.1359], ["Os", "2a", 0, 0, 0], ["O", "8j", 0.1077, 0.2128, 0.199]], "relaxed_in": "r²SCAN", "starting_structure": "a calculated one, made by putting other elements into a structure from the Materials Project or the Crystallography Open Database and relaxing it with the learned potential PET-OMat"}, "values": {"magnetic_order": "antiferromagnetic", "kind_of_order_is_decided_in_this_method": true, "net_moment_μB_per_formula_unit": 0.0, "site_moments_μB": {"Os": [0.81, -0.81], "O": [0.14, -0.14]}, "with_spin_orbit": {"sizes_of_spin_moments_μB": {"Os": 0.78}}, "without_it_on_the_same_k_points": {"sizes_of_spin_moments_μB": {"Os": 0.81}}, "list_of_orders": [{"order": "the ground state's order (spins opposed in half of the Os–Os pairs at 5.58 Å and all at 6.15 Å)", "energy_meV_per_magnetic_atom": -1.4}, {"order": "spins opposed in none of the Os–Os pairs at 5.58 Å and all at 6.15 Å", "energy_meV_per_magnetic_atom": -1.3}, {"order": "spins opposed in half of the Os–Os pairs at 5.58 Å and none at 6.15 Å", "energy_meV_per_magnetic_atom": -0.6}, {"order": "spins opposed in all of the Os–Os pairs at 5.58 Å and all at 6.15 Å", "energy_meV_per_magnetic_atom": -0.5}, {"order": "parallel spins", "energy_meV_per_magnetic_atom": 0}]}, "ground_state": {"method": "r²SCAN", "program": "dft", "energy_above_hull_meV_per_atom": 11}, "notes_on_the_results": {"notes": ["By their coarse meshes of k-points, the list's energies can be several meV off.", "The crystal lies 11 meV per atom above another structure of this formula, one built by analogy with a form of Rb₄OsO₄, in space group I4/m.", "Spins are opposed in half of the Os–Os pairs at 5.58 Å and in all at 6.15 Å. The spins form alternating (1 1 −1) layers, 4.2 Å apart.", "This is the lowest state found from seven collinear starts. The list's distances and energies, per Os, are from rougher runs with fewer k-points, on the structure relaxed from parallel spins. With the full k-points, and relaxed only where that promised a gain, this state lies 1.4 meV per Os below parallel spins. Relaxing this order promised next to no gain, so its structure is the one to which the parallel start relaxed. The list leaves out further states, from +0.2 up.", "Without a U, the gap in r²SCAN of a compound with moments on an open d shell can be several times too narrow."]}}